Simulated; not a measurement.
{"formula": "BaLa2Fe2O7", "space_group": "I4/mmm", "property": "magnetic ground state among collinear orders", "method": {"name": "r²SCAN+U (U = 2.5 eV on Fe)", "program": "dft", "known_error": "On oxides and halides with a U in our tests, it told rightly whether a magnet has a net moment or is an antiferromagnet in 158 of 184, missed measured ordered moments by 0.3 μB on average, and gave an order to 10 of 11 that really have none. Its competing phases and elements may have used one too. Put on one zero, their energies agreed within 0.13 meV per atom in nine of ten, but about one magnetic run in fifty ended in another state."}, "notes": ["The moments are spins alone, and a site's is that within a sphere whose radius is about 0.4 of its atom's shortest bond.", "A label such as O2 counts that element's sites, in the structure's order.", "In our tests on oxides, the gap in r²SCAN with a U missed measured ones by 0.5 eV on average, and was about as often too wide as too narrow."], "caution": "Some of these results are doubtful; see the notes after them.", "structure": {"cell": {"a": 3.945, "c": 20.737}, "sites": [["Ba", "2a", 0, 0, 0], ["La", "4e", 0, 0, 0.1821], ["Fe", "4e", 0, 0, 0.4043], ["O", "2b", 0, 0, 0.5], ["O", "4e", 0, 0, 0.2946], ["O", "8g", 0, 0.5, 0.1055]], "relaxed_in": "r²SCAN+U (U = 2.5 eV on Fe)", "starting_structure": "a calculated one from the Materials Project"}, "values": {"magnetic_order": "antiferromagnetic", "kind_of_order_is_decided_in_this_method": true, "net_moment_μB_per_formula_unit": 0.0, "site_moments_μB": {"Fe": [3.88, -3.88], "O2": [0.06, -0.06]}, "list_of_orders": [{"order": "the ground state's order (spins opposed in all of the Fe–Fe pairs at 3.96 Å, all at 4.00 Å and half at 6.94 Å)", "energy_meV_per_magnetic_atom": -264}, {"order": "spins opposed in all of the Fe–Fe pairs at 3.96 Å, none at 4.00 Å and half at 6.94 Å", "energy_meV_per_magnetic_atom": -210}, {"order": "spins opposed in half of the Fe–Fe pairs at 3.96 Å, all at 4.00 Å and half at 6.94 Å", "energy_meV_per_magnetic_atom": -172}, {"order": "spins opposed in half of the Fe–Fe pairs at 3.96 Å, none at 4.00 Å and half at 6.94 Å", "energy_meV_per_magnetic_atom": -112}, {"order": "parallel spins", "energy_meV_per_magnetic_atom": 0}]}, "ground_state": {"method": "r²SCAN+U", "program": "dft", "energy_above_hull_meV_per_atom": 0}, "notes_on_the_results": {"notes": ["By their coarse meshes of k-points, the list's energies can be several meV off.", "Spins are opposed in all of the Fe–Fe pairs at 3.95 Å and in all at 3.97 Å. The pairs that O bridges at over 140° are Fe–O–Fe at 3.95 Å (168°) and 3.97 Å (180°), all opposed.", "This is the lowest state found from nine collinear starts. The list's distances and energies, per Fe, are from rougher runs with fewer k-points, on the structure relaxed from parallel spins. With the two compared states relaxed and with the full k-points, this state lies 269 meV per Fe below parallel spins. The list leaves out further states, from −68 up."]}}